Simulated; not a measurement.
{"material": "A free film of polar orthorhombic (Pca2₁) HfO2 with (101) faces, 4 layers of cations thick, at its crystal's own lattice, with 1 × (OH⁻ added on the polarisation's positive face and H⁺ added on its negative one) in the cell", "series": ["A free film of polar orthorhombic (Pca2₁) HfO2 with (101) faces, at its crystal's own lattice, with 1 × (OH⁻ added on the polarisation's positive face and H⁺ added on its negative one) in the cell. What changes is the thickness.", "A free film of polar orthorhombic (Pca2₁) HfO2 with (101) faces, 4 layers of cations thick, at its crystal's own lattice. What changes is what cancels the polarisation's bound charge.", "A free film of a compound in the phase polar orthorhombic (Pca2₁) with (101) faces, 4 layers of cations thick, at its crystal's own lattice, with 1 × (OH⁻ added on the polarisation's positive face and H⁺ added on its negative one) in the cell. What changes is the compound."], "method": "Plane-wave PAW DFT in VASP 6.6.1, with static nuclei and a 600 eV cutoff, on a neutral periodic film of Hf8O17H2 with 14 Å of vacuum and a dipole correction. It was cut from the crystal's r²SCAN+rVV10 structure (indexed on a cell of 5.225, 5.015 and 5.038 Å at 90.0°, 90.0° and 90.0°), with a face of 5.015 × 7.258 Å at 90.0°. Energies are on a 2×1 k-mesh that is shifted off Γ. Levels are on a 2×2 one with Γ, which can miss a band's edge, and so are HSE06's energies, as differences from r²SCAN+rVV10's. One-shot HSE06 is HSE06's energy and levels on r²SCAN+rVV10's orbitals, without self-consistency. There is no vibrational energy, substrate or electrode. The learned potential PET-MAD, with an electrostatic term of ours, relaxed 792 arrangements of a face on 1 cut of the crystal, with the inside held, and then 31 whole films. It also relaxed 1 start made from the forms that like films take at another thickness or strain, in a smaller cell or in a like compound. With steps from PET-MAD, r²SCAN+rVV10 relaxed 3 structures, and this is the lowest that keeps the phase. The others ended +0.15 and +0.15 eV from it. No larger cell was searched, and no other phase unless this film or a like one fell into it. Every atom was free, with no symmetry. The other functionals' values are single points on that structure and on its crystal's. By our own marks, a film keeps its phase if at most a twentieth of its middle layers' bonds break, as few are new, and as vectors they lie within 0.35 Å of the crystal's on average. A bond that moves by over 1.2 Å counts as broken.", "known_errors": ["We have no measured energy for this sort of ending.", "The crystals' ionisation energies in HSE06, one-shot or self-consistent, against 9 from photoemission on oxides and GaN: 7% off on average (our mark is 10%), and 3 are too large in size; the changes between them are 71% off (mark 50%), and 24 of 27 go the right way. This missed our marks.", "A search with twice the effort, from another seed, found a lower form, by over 0.02 J/m², in 3 of 34 films with an ending or moved ions that keep their phase. The largest gain was 0.09 J/m², or 8% of their mean surface energy.", "The records give the forms so found, but a film with no such start may have missed as much.", "With hydrogen on the faces, the levels depend on which of several nearly tied arrangements is lowest. In 33 of our first 94 watered films with several forms, those within 0.1 eV of each other differed by over 0.5 eV in the vacuum's step, and by up to 1.9 eV, or 30% of an ionisation energy.", "In PBEsol, Quantum ESPRESSO's energies for each area differ from VASP's by 1.1% on average, in 82 of our bare films.", "On average over the 348 of our bare HfO2 films that had both, one-shot HSE06 differs from self-consistent HSE06 by 0.3% in the energy for each area, +0.05 eV (+0.6%) in the ionisation energy and +0.13 eV (+2.5%) in the gap.", "Another code, our DFT code, with its own PAW files, puts the polar, antipolar and tetragonal crystals' r²SCAN+rVV10 energies over the monoclinic's within 2.1 meV per cation of VASP's, and within 3.5%."], "doubts": ["Some of these results are doubtful; see the notes after them."], "thickness_at_the_crystal's_density_nm": 0.73, "r²SCAN+rVV10_phase": "Of the 31 bonds that its middle has as cut, it has broken 0, and it has made 0 new. As vectors they lie 0.25 Å from the crystal's. The coordination there is 6.7. So it keeps its phase.", "energies": {"about": "The film's energy over that of its crystal and the gases, for the area of its two faces, so it's their mean. The cell takes up 1 H2O, as free molecules at 0 K.", "surface_energy_J_per_m2": {"r²SCAN+rVV10": 1.517, "r²SCAN": 1.307, "PBEsol": 1.221, "LDA": 1.378, "one-shot HSE06": 1.22, "HSE06": 1.216, "spread_as_percent_of_the_main_value": 20}, "the_compound's_usual_phase": "monoclinic (P2₁/c)", "the_film's_energy_over_that_phase's_crystal_and_the_gases_meV_per_cation": {"r²SCAN+rVV10": 906.5, "r²SCAN": 804.2, "PBEsol": 753.5, "LDA": 831.2, "one-shot HSE06": 764.9, "HSE06": 762.9}, "its_own_crystal's_part_of_that_meV_per_cation": {"r²SCAN+rVV10": 44.8, "r²SCAN": 61.7, "PBEsol": 60.0, "LDA": 48.6, "one-shot HSE06": 71.9, "HSE06": 72.4}, "energy_of_the_change_from_the_bare_film_eV": {"for": "each pair of charges", "r²SCAN+rVV10": -3.077, "r²SCAN": -2.902, "PBEsol": -2.665, "LDA": -2.913, "one-shot HSE06": -2.599, "HSE06": -2.587, "methods_agree_on_the_sign": "yes"}}, "r²SCAN+rVV10_stress": {"about": "The film's stress beyond its crystal's, as the mean of its two faces. It's positive where a face would shrink, and x is along the cell's first axis.", "surface_stress_N_per_m": {"xx": 0.08, "yy": 5.06, "xy": -1.65}}, "r²SCAN+rVV10_polarisation": {"the_crystal's_bound_charge_by_formal_charges": "0.91 e on each face of the cell (40 μC/cm²), positive on the bottom", "opposite_charge_of_the_moved_ions_e": 1, "cations'_mean_shift_against_the_anions_along_x_y_and_the_normal_A": {"in_the_crystal": [0.0, -0.199, -0.207], "in_the_film's_middle": [0.052, -0.277, -0.225]}, "about_that_shift": "The film's is the crystal's, plus the mean change in each middle cation's offset from the centre of the 8 anions that are its nearest in the unstrained crystal.", "that_shift_in_the_middle_along_the_crystal's_as_percent_of_it": 123}, "levels_eV": {"the_top's_vacuum_over_the_bottom's": {"r²SCAN+rVV10": 0.13, "r²SCAN": 0.13, "PBEsol": 0.13, "LDA": 0.15, "HSE06": 0.1}, "about_the_edges": "Against the vacuum beside each face. The film's own edges are its last filled and first empty levels, wherever in the film they lie. The crystal's edges are those of the bulk, placed by the mean potential at the middle layers' cations, so they leave out surface states and confinement.", "the_film's_own_edges": {"r²SCAN+rVV10": {"top": {"ionisation_energy": 6.27, "electron_affinity": 1.8}, "bottom": {"ionisation_energy": 6.15, "electron_affinity": 1.67}, "gap": 4.48}, "one-shot HSE06": {"top": {"ionisation_energy": 7.03, "electron_affinity": 1.5}, "bottom": {"ionisation_energy": 6.9, "electron_affinity": 1.37}, "gap": 5.53}, "HSE06": {"top": {"ionisation_energy": 6.95, "electron_affinity": 1.56}, "bottom": {"ionisation_energy": 6.85, "electron_affinity": 1.46}, "gap": 5.39}}, "the_crystal's_edges": {"r²SCAN+rVV10": {"top": {"ionisation_energy": 6.58, "electron_affinity": 1.67}, "bottom": {"ionisation_energy": 6.45, "electron_affinity": 1.54}, "gap": 4.91}, "one-shot HSE06": {"top": {"ionisation_energy": 7.33, "electron_affinity": 1.18}, "bottom": {"ionisation_energy": 7.2, "electron_affinity": 1.05}, "gap": 6.15}, "HSE06": {"top": {"ionisation_energy": 7.27, "electron_affinity": 1.2}, "bottom": {"ionisation_energy": 7.16, "electron_affinity": 1.1}, "gap": 6.06}}, "change_in_the_crystal's_ionisation_energy_from_the_bare_film_as_the_faces'_mean": {"r²SCAN+rVV10": 0.02, "one-shot HSE06": 0.02, "HSE06": 0.01, "methods_agree_on_the_sign": "too close to tell"}}, "r²SCAN+rVV10_structure": {"about": "Coordinations are Hoppe's effective ones, with their weighted bond lengths. An anion's charge is Bader's, with its hydrogens'. A face's anions are those down to 1.2 Å under its outer layer of cations.", "space_group_within_0.05_A": "P1", "its_cut_leaves_two_like_faces": false, "the_crystal": {"coordination": 6.8, "bond_A": 2.131, "bader_charge_e": 2.66, "anions": ["4 O on 3 cations at 2.10 Å, -1.32 e", "4 O on 4 cations at 2.17 Å, -1.34 e"]}, "layers_of_cations_from_the_top": {"coordination": [5.1, 6.6, 6.8, 5.3], "bond_A": [2.068, 2.137, 2.157, 2.07], "bader_charge_e": [2.6, 2.66, 2.65, 2.6]}, "spacings_between_them_A": [1.584, 1.946, 1.596], "their_changes_from_the_crystal's_percent": [-12.7, 7.3, -12.0], "each_face's_anions_and_any_foreign_ones_inside": {"top": ["1 O on 2 cations at 1.98 Å, -1.25 e", "3 O on 3 cations at 2.12 Å, -1.31 e", "1 OH on 2 cations at 2.21 Å, -0.69 e"], "bottom": ["1 O on 2 cations at 2.02 Å, -1.28 e", "3 O on 3 cations at 2.15 Å, -1.32 e", "1 OH on 2 cations at 2.20 Å, -0.69 e"]}, "cell_A": [[5.015, 0.0, 0.0], [0.0, 7.258, 0.0], [0.0, 0.0, 21.7]], "fractional_positions": {"H": "0.0829 0.0078 0.6777; 0.8005 0.1931 0.3223", "O": "0.8898 0.0101 0.6751; 0.5741 0.4992 0.6332; 0.0733 0.6475 0.6282; 0.4630 0.0272 0.6228; 0.0876 0.2592 0.5889; 0.9105 0.9065 0.5487; 0.4591 0.7672 0.5476; 0.5437 0.2744 0.5352; 0.9156 0.5307 0.5105; 0.0707 0.1829 0.4660; 0.4433 0.5485 0.4618; 0.5424 0.0190 0.4541; 0.0980 0.8271 0.4371; 0.8567 0.5361 0.3908; 0.3973 0.3137 0.3725; 0.8692 0.1444 0.3602; 0.3535 0.8157 0.3384", "Hf": "0.7343 0.7805 0.6226; 0.7196 0.2438 0.6196; 0.2577 0.5110 0.5602; 0.2713 0.0371 0.5360; 0.7454 0.7558 0.4730; 0.7204 0.3113 0.4438; 0.2449 0.0471 0.3862; 0.2408 0.5895 0.3836"}}, "notes_on_the_results": {"doubts": ["The bare film that its change counts from is only metastable, 0.19 J/m² over one that has left the phase, in r²SCAN+rVV10."]}, "run_times": ["a crystal's r²SCAN+rVV10 relaxation in VASP, with steps from PET-MAD, 6 runs (12 atoms): 264 to 519 s each on 8 vCPUs (AMD EPYC).", "a search of the faces with the learned potential PET-MAD, 5 runs (24 to 27 atoms): 109 to 335 s each on 16 vCPUs (AMD EPYC, Intel Xeon).", "a film's r²SCAN+rVV10 relaxation in VASP, with steps from PET-MAD, 4 runs (24 to 27 atoms): 315 to 368 s each on 8 vCPUs (AMD EPYC, Intel Xeon).", "a film's r²SCAN+rVV10 relaxation in VASP, with steps from PET-MAD, 2 runs (27 atoms): 239 to 316 s each on 16 vCPUs (AMD EPYC, Intel Xeon).", "relaxations with the learned potential PET-MAD, 5 runs (24 to 27 atoms): 26 to 46 s each on 8 vCPUs (AMD EPYC, Intel Xeon).", "a film's single points in VASP, in r²SCAN+rVV10, r²SCAN, PBEsol and the LDA, with Bader's charges by critic2, 2 runs (24 to 27 atoms): 324 to 512 s each on 8 vCPUs (AMD EPYC).", "a film's one-shot HSE06 single point in VASP, after one in r²SCAN+rVV10, 2 runs (24 to 27 atoms): 180 to 244 s each on 16 vCPUs (AMD EPYC).", "a film's HSE06 single point in VASP, after one in r²SCAN+rVV10, 2 runs (24 to 27 atoms): 1,199 to 1,302 s each on 16 vCPUs (AMD EPYC).", "a crystal's single points in VASP, in r²SCAN+rVV10, r²SCAN, PBEsol and the LDA, with Bader's charges by critic2, 2 runs (12 atoms): 183 to 257 s each on 8 vCPUs (AMD EPYC).", "a crystal's one-shot HSE06 single point in VASP, after one in r²SCAN+rVV10, 3 runs (12 atoms): 124 to 227 s each on 8 vCPUs (AMD EPYC).", "a crystal's HSE06 single point in VASP, after one in r²SCAN+rVV10, 3 runs (12 atoms): 583 to 751 s each on 32 vCPUs (AMD EPYC).", "a crystal's r²SCAN+rVV10 relaxation in VASP, with steps from PET-MAD, 3 runs (12 to 24 atoms): 415 to 482 s each on 16 vCPUs (AMD EPYC).", "a crystal's single points in VASP, in r²SCAN+rVV10, r²SCAN, PBEsol and the LDA, with Bader's charges by critic2 (12 atoms): 176 s on 16 vCPUs (AMD EPYC).", "a molecule's r²SCAN+rVV10 relaxation in VASP, and its single points in the other functionals (3 atoms): 457 s on 16 vCPUs (AMD EPYC)."]}